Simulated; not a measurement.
{"formula": "Rb2SnBr4", "space_group": "Cmmm", "property": "Bader charges", "method": {"name": "r²SCAN+rVV10, with Bader's analysis of the density", "program": "our DFT code", "known_error": "In our tests on over 100 crystals, our DFT code's and VASP's mean charges of an element differed by 0.01 e in the median, and by about 0.3 e at most, in perchlorates, where our DFT code's match a calculation with all the electrons."}, "notes": ["Sites are numbered by element in the order of the structure's list, and are given only where an element's atoms differ by 0.05 e or more.", "A Bader charge is not an oxidation state: in a salt it's usually smaller, and in an alloy it also counts how the atoms share the space.", "Our own script averages the atoms' charges, and gives any maximum of the density on a bond between two like atoms of a non-metal or metalloid to those atoms.", "The values leave out spin–orbit coupling.", "The remaining notes are on the crystal's structure and ground state.", "The gap of a halide in r²SCAN+rVV10 is typically 25 to 35% too narrow, by our tests."], "structure": {"cell": {"a": 10.026, "b": 13.468, "c": 4.494}, "sites": [["Rb", "4e", 0.25, 0.25, 0], ["Sn", "2c", 0.5, 0, 0.5], ["Br", "4g", 0.2979, 0, 0], ["Br", "4j", 0, 0.279, 0.5]], "relaxed_in": "r²SCAN+rVV10", "starting_structure": "a calculated one from the Alexandria database"}, "values": {"mean_charges_e": {"Rb": 0.85, "Sn": 1.19, "Br": -0.72}, "charges_of_unlike_sites_e": {"Br1": -0.69, "Br2": -0.75}, "mean_basin_volumes_Å3": {"Rb": 29.0, "Sn": 24.2, "Br": 42.7}}, "ground_state": {"method": "r²SCAN+rVV10", "program": "our DFT code", "energy_above_hull_meV_per_atom": 63, "magnetic_order": "none"}, "notes_on_the_results": {"notes": ["The basins leave out 17% of the cell, where the density is under 0.001 electrons per bohr³."]}, "run_times": {"this_property": ["Our DFT code, r²SCAN+rVV10 single point with Bader charges (7 atoms, 144 k-points): 25 s on 4 vCPUs (Intel Xeon)."]}}